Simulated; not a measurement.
{"formula": "TiNi2Ga5", "space_group": "I4/mmm", "property": "optical response and colour of a metal", "method": {"name": "r²SCAN", "program": "dft", "known_error": "In our tests on 21 metals, its reflectance near 633 nm missed the measured one by 4 percentage points in the median, but by 19 to 28 in copper, TiN and AuAl₂, and in an earlier test by 38 in VN."}, "notes": ["The spectrum is that of independent particles, without local fields or spin–orbit coupling. The free electrons' damping isn't calculated, but taken as 0.1 eV. The transitions between bands are smeared by 0.1 eV, and their lifetimes, which would smooth peaks and dips, are left out.", "A reflectance is a flat surface's at normal incidence, and the colour is that of its mirror reflection in daylight. They and ε are means over polarisations. The film is free-standing and has that mean ε, and the sunlight is AM1.5G. The sphere is far smaller than the wavelength, and a value for a range is a mean over photon energy.", "The lowest plasmon is taken as the first energy at which ε₁ rises through zero with an ε₂ under 2, or under 5 if that zero is sharp. The strongest peak of energy loss can lie far higher. Over 8 eV ε₁ often grazes zero, so the plasmon can be many eV wide, and another zero could have counted. Its energy hasn't been tested against measurement."], "values": {"unscreened_plasma_energy_of_free_electrons_eV": 3.65, "least_unscreened_plasma_energy_over_polarisations_eV": 2.54, "polarisation_of_plasmon_and_onset": "across c", "lowest_plasmon_eV": 15.42, "interband_onset_eV": null, "reflectance_percent": {"450 nm": 57, "550 nm": 57, "633 nm": 56, "650 nm": 56}, "permittivity_at_633_nm": {"ε1": 7.2, "ε2": 28}, "interband_ε2": {"0.5 eV": 33, "0.75 eV": 35, "1 eV": 33, "1.25 eV": 31, "1.5 eV": 32, "2 eV": 28, "3 eV": 17, "5 eV": 12}, "colour_CIELAB": {"L*": 80, "a*": -2, "b*": 0, "C*": 2}, "sunlight_absorbed_by_an_opaque_piece_percent": 43, "daylight_through_a_10_nm_film_percent": 15, "width_of_hyperbolic_range_eV": 0.0, "absorption_of_a_small_sphere_in_water_um2_per_um3": {"400 to 700 nm": 11, "700 to 1350 nm": 3.7}, "mean_interband_ε2_from_800_to_2500_nm": 33}, "structure": {"cell": {"a": 3.886, "c": 14.481}, "sites": [["Ti", "2a", 0, 0, 0], ["Ni", "4e", 0, 0, 0.2396], ["Ga", "2b", 0, 0, 0.5], ["Ga", "8g", 0, 0.5, 0.1417]], "relaxed_in": "r²SCAN", "starting_structure": "a guess, made by putting other elements into a structure that a learned potential had relaxed, and scaling its cell"}, "ground_state": {"method": "r²SCAN", "program": "dft", "energy_above_hull_meV_per_atom": 54, "magnetic_order": "none"}, "notes_on_the_results": {"notes": ["The free electrons' plasma energy is 3.65 eV (4.1 across c and 2.5 along c). The plasmon is given for light polarised across c, where the crystal conducts best. That polarisation's ε₁ first rises through zero at 0.66 eV, but with an ε₂ of 27 that is too damped to count as a plasmon. The lowest zero that is sharp, or has little loss, is the plasmon at 15.42 eV.", "Up to 8 eV, the mean ε₂ of the transitions between bands has a local peak of 36 at 0.8 eV. For light polarised across c, the ε₂ of the transitions between bands is already over 1 at 0.3 eV, the lowest energy that is looked at, so no onset is given. A clear window, in which it stays under 1 just above the plasmon, is looked for only where the plasmon lies under 5 eV.", "At 633 nm, depending on the polarisation, it reflects 53% across c and 60% along c, a contrast of 7 points.", "The absorption of a small sphere of it in water has no strong, clear peak between 0.5 and 5 eV, but rises to 43 μm² per μm³ by 5 eV. The sphere's plasmon needs ε₁ near −3.5 and a small ε₂.", "From 2.85 eV to 3.86 eV, ε₁ is negative for one polarisation and positive for another, and that is the widest of several such stretches. But to count as hyperbolic it has to be larger in size than ε₂ in both, and no such range is 0.05 eV wide. Within that stretch it comes nearest at 3.19 eV, where ε is 3.4 + 17i across c and −3.1 + 15i along c."]}, "run_times": {"this_property": ["r²SCAN single point with independent-particle optics (8 atoms, 512 k-points, 108 bands, k·p interpolation between the k-points): 82 s on 4 vCPUs (Intel Xeon)."]}}